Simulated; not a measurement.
{"formula": "Y6GeP2Se3", "space_group": "C2/m", "property": "plasma frequency and Fermi velocity", "method": {"name": "r²SCAN", "program": "The DFT code and BoltzTraP2 26.3.1", "known_error": "In our tests on 28 metals, its plasma frequencies missed the measured ones by 13% in the median and were mostly too high, most of all in the magnets Fe and FeSn, at 1.7 and 2.6 times the measured."}, "notes": ["BoltzTraP2 interpolated the bands from 557 irreducible k-points. The sums over the Fermi surface are at 300 K, without spin–orbit coupling. The plasma frequency is Drude's, unscreened. All electrons are taken to have one mean free path λ, which isn't calculated. Correlations that make electrons heavier are left out."], "structure": {"cell": {"a": 17.815, "b": 4.061, "c": 8.188, "beta": 103.89}, "sites": [["Y", "4i", 0.1633, 0, 0.095], ["Y", "4i", 0.1714, 0, 0.5722], ["Y", "4i", 0.496, 0, 0.7573], ["Ge", "2a", 0, 0, 0], ["P", "4i", 0.3325, 0, 0.6651], ["Se", "2c", 0, 0, 0.5], ["Se", "4i", 0.3327, 0, 0.1676]], "relaxed_in": "r²SCAN", "starting_structure": "a calculated one from the Alexandria database"}, "values": {"plasma_frequency_eV": 4.01, "rms_fermi_velocity_1e5_m_per_s": 7.2, "resistivity_times_mean_free_path_1e-16_ohm_m2": 22.8, "lowest_plasma_frequency_eV": 3.59, "highest_plasma_frequency_eV": 4.25, "resistivity_times_mean_free_path_along_best_axis_1e-16_ohm_m2": 20.2, "resistivity_times_mean_free_path_along_worst_axis_1e-16_ohm_m2": 27.0}, "ground_state": {"method": "r²SCAN", "program": "dft", "energy_above_hull_meV_per_atom": 1, "magnetic_order": "none"}, "notes_on_the_results": {"notes": ["The plasma frequency is 4.25 eV along b, 4.17 at 15° from [101] and 3.59 at 27° from [10−1], with a root mean square of 4.01. On their own k-mesh, these sums have 0.29 states per eV and atom at the Fermi level.", "The resistivity times λ is 20.2 × 10⁻¹⁶ Ω m² along b, 22.3 at 25° from [101] and 27.0 at 17° from [10−1], with a harmonic mean of 22.8."]}, "run_times": {"this_property": ["r²SCAN single point with band energies, 5 runs (12 atoms, 160 k-points): from 12 s (bands at 85 k-points) to 25 s (bands at 557 k-points) on 16 vCPUs (AMD EPYC), summing to 96 s.", "BoltzTraP2, band interpolation and Boltzmann transport, 3 runs (12 atoms, 3 bands): from 4 s (85 irreducible k-points) to 5 s (557 irreducible k-points) on 4 vCPUs (AMD EPYC), summing to 14 s.", "Together these used 27 vCPU-minutes."]}}